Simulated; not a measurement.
{"formula": "MnOF", "space_group": "C2/m", "property": "band gap and magnetic moments under pressure", "method": {"name": "r²SCAN+U (U = 1.7 eV on Mn), from cells of slightly less and more volume with the shape and atoms relaxed, at 0 K", "program": "dft", "known_error": "In our tests of r²SCAN on nine mostly stiff crystals without moments, the gap's dE/d ln V was on average 1.0 eV from the measured one and its dE/dP 7 meV per GPa, though a soft crystal's error per GPa can be many times that, and those tests say nothing of a magnet's slopes."}, "notes": ["The remaining notes are on the crystal's structure and ground state.", "In our tests on oxides, the gap in r²SCAN with a U missed measured ones by 0.5 eV on average, and was about as often too wide as too narrow.", "r²SCAN+U can choose the wrong magnetic order, or give one to a crystal that really has none.", "With a U, an order of the d orbitals can distort a crystal far more than it really does."], "caution": "Some of these results are doubtful; see the notes after them.", "structure": {"cell": {"a": 7.291, "b": 6.154, "c": 2.985, "beta": 92.3}, "sites": [["Mn", "2a", 0, 0, 0], ["Mn", "2d", 0, 0.5, 0.5], ["O", "4g", 0, 0.3028, 0], ["F", "4i", 0.1884, 0, 0.4759]], "relaxed_in": "r²SCAN+U (U = 1.7 eV on Mn)", "starting_structure": "a calculated one from the Materials Project"}, "values": {"gap_slope_with_pressure_meV_per_GPa": null, "gap_slope_with_log_volume_eV": null, "least_direct_gap_slope_with_log_volume_eV": null, "log_moment_slope_with_log_volume": 0.17, "hydrostatic_bulk_modulus_GPa": 110}, "ground_state": {"method": "r²SCAN+U", "program": "dft", "energy_above_hull_meV_per_atom": 11, "band_gap_eV": 1.51, "magnetic_order": "antiferromagnetic", "kind_of_order_is_decided_in_this_method": false}, "notes_on_the_results": {"notes": ["With 2% less and more volume (steps of 0.02 in ln V), and the shape and atoms relaxed, in the same magnetic order, the pressure changes by +2.40 and −2.00 GPa, which is a bulk modulus of 110 GPa. Each 1% of volume changes a by 0.68%, b by 0.19% and c by 0.13%, and the angles too.", "The r²SCAN+U gap changes by −5 meV when squeezed and by −6 meV when stretched. Those make no single slope. The squeezed side alone gives a dE/d ln V of 0.27 eV and the stretched side −0.31, and neither counts as a result.", "The least direct gap changes by −13 meV when squeezed and by +4 meV when stretched. Those make no single slope. The squeezed side alone gives a dE/d ln V of 0.64 eV and the stretched side 0.21, and neither counts as a result.", "The integral of the spin density's size, which is 1.34 μB per atom, changes by −0.35% when squeezed and by +0.35% when stretched, so d ln m/d ln V is 0.17.", "The remaining notes are on the crystal's structure and ground state.", "The crystal's relaxation began in space group Cmmm with 6 atoms in the primitive cell, and didn't keep that symmetry.", "The magnetic order is undecided, since the lowest states are too close to rank with confidence.", "In rougher runs, whose k-points may differ, another magnetic order has nearly the lowest one's energy, and a gap in r²SCAN+U that is about 0.3 eV wider."]}, "run_times": {"this_property": ["r²SCAN+U relaxation in a fixed cell, 9 runs (12 atoms, 288 k-points, spin-polarised): from 20 s (1 step) to 43 s (5 steps) on 16 vCPUs (AMD EPYC), summing to 4.5 min.", "r²SCAN+U single point with band energies, 3 runs (12 atoms, 288 k-points, bands at 126 k-points, spin-polarised): 18 to 19 s each on 16 vCPUs (AMD EPYC), summing to 55 s.", "Together these used 87 vCPU-minutes."]}}